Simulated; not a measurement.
{"formula": "K4CuAgAs2", "space_group": "C2/m", "property": "phonon spectrum", "method": {"name": "harmonic phonons by finite displacements in r²SCAN+rVV10", "program": "The DFT code for the forces and phonopy 4.13 for the interpolation, with our own scripts for the force constants and sums", "known_error": "In our tests of r²SCAN on insulators without moments, the highest optical frequency at Γ, without any longitudinal shift, was typically 1.3% from the measured one (91 crystals) and the entropy at 298 K 1.2% (62), with nine in ten within about 6 and 4%, but one soft polar mode was 30% too low."}, "notes": ["The force constants are from frozen waves at 6 distinct wavevectors, on a superlattice that is at least 11 Å across.", "The LO–TO splitting is from Born charges and ε∞ found by perturbation theory with r²SCAN.", "The optical frequencies at Γ are without the shift of the longitudinal modes.", "The sums over the modes are given whether or not the crystal survives to each temperature, and leave out anharmonicity and thermal expansion.", "An instability between the calculated wavevectors could be missed, as could a weak one to a uniform strain.", "The Debye temperature is that of a Debye spectrum with the same mean frequency, and can lie far from the usual one, which rests on the sound waves.", "Wavevectors q are in the reciprocal axes of the conventional cell. After ≡ comes the shortest equivalent one.", "The remaining notes are on the crystal's structure and ground state.", "The gap in r²SCAN+rVV10 is typically 20 to 30% too narrow, by our tests."], "caution": "Some of these results are doubtful; see the notes after them.", "structure": {"cell": {"a": 7.716, "b": 9.914, "c": 5.857, "beta": 92.03}, "sites": [["K", "8j", 0.1427, 0.3296, 0.2505], ["Cu", "2a", 0, 0, 0], ["Ag", "2c", 0, 0, 0.5], ["As", "4i", 0.2505, 0, 0.2337]], "relaxed_in": "r²SCAN+rVV10", "starting_structure": "a calculated one from the Open Quantum Materials Database"}, "values": {"has_imaginary_modes": false, "highest_frequency_cm-1": 278, "optical_frequencies_at_gamma_cm-1": [70, 72, 74, 91, 94, 97, 97, 98, 103, 103, 103, 118, 129, 132, 132, 139, 146, 162, 194, 209, 268], "highest_longitudinal_frequency_at_gamma_cm-1": 278, "frequencies_at_zone_boundary_cm-1": {"q = (1, 0, 0) ≡ (0, 1, 0)": [37, 40, 41, 63, 70, 74, 75, 85, 90, 101, 102, 105, 110, 116, 125, 125, 129, 134, 139, 157, 162, 194, 210, 267], "q = (0, 0, 1/2)": [43, 45, 58, 67, 67, 72, 73, 78, 82, 94, 99, 100, 112, 115, 115, 122, 141, 141, 144, 146, 172, 176, 224, 268], "q = (1/2, 1/2, 0)": [47, 50, 61, 69, 76, 77, 80, 82, 87, 88, 101, 102, 105, 110, 118, 123, 131, 131, 148, 156, 157, 195, 211, 273], "q = (1/2, 1/2, 1/2)": [48, 51, 58, 64, 69, 78, 78, 83, 87, 91, 94, 98, 100, 107, 115, 118, 138, 138, 153, 154, 174, 177, 219, 265], "q = (1, 0, 1/2)": [60, 62, 65, 70, 72, 73, 78, 80, 87, 87, 93, 95, 105, 110, 128, 129, 129, 131, 146, 151, 169, 172, 221, 267]}, "dispersion_cm-1": {"(ζ, 0, 0)": {"ζ = 0": [0, 0, 0, 70, 72, 77, 91, 94, 97, 98, 102, 103, 103, 118, 123, 129, 132, 134, 139, 146, 162, 194, 211, 276], "ζ = 1/4": [13, 27, 39, 70, 73, 75, 87, 88, 91, 101, 102, 103, 113, 114, 115, 127, 132, 134, 138, 150, 160, 194, 211, 275], "ζ = 1/2*": [18, 47, 62, 64, 75, 76, 79, 80, 84, 98, 102, 102, 110, 115, 123, 125, 131, 137, 138, 152, 156, 196, 212, 273], "ζ = 3/4*": [35, 46, 51, 62, 72, 74, 76, 86, 89, 93, 102, 106, 110, 120, 123, 124, 131, 134, 139, 156, 158, 194, 211, 270], "ζ = 1": [37, 40, 41, 63, 70, 74, 75, 85, 90, 101, 102, 105, 110, 116, 125, 125, 129, 134, 139, 157, 162, 194, 210, 267]}, "(0, ζ, 0)": {"ζ = 0": [0, 0, 0, 70, 72, 74, 91, 94, 97, 98, 100, 103, 103, 103, 122, 129, 132, 133, 146, 162, 164, 194, 209, 268], "ζ = 1/4*": [10, 13, 32, 73, 74, 77, 86, 88, 96, 100, 101, 103, 103, 105, 119, 123, 132, 139, 141, 160, 168, 194, 209, 268], "ζ = 1/2*": [23, 25, 54, 68, 76, 79, 80, 85, 93, 99, 102, 102, 106, 108, 117, 121, 127, 133, 145, 159, 169, 193, 209, 267], "ζ = 3/4*": [33, 36, 51, 62, 73, 76, 78, 84, 91, 101, 102, 109, 109, 112, 118, 120, 127, 134, 143, 158, 166, 193, 209, 267], "ζ = 1": [37, 40, 41, 63, 70, 74, 75, 85, 90, 101, 102, 105, 110, 116, 125, 125, 129, 134, 139, 157, 162, 194, 210, 267]}, "(0, 0, ζ)": {"ζ = 0": [0, 0, 0, 70, 72, 74, 94, 97, 97, 98, 102, 103, 103, 106, 118, 129, 132, 133, 139, 146, 162, 194, 220, 270], "ζ = 1/8*": [11, 19, 23, 67, 74, 74, 91, 93, 95, 96, 102, 102, 103, 106, 119, 131, 132, 137, 140, 146, 161, 192, 220, 270], "ζ = 1/4*": [23, 37, 43, 60, 72, 76, 83, 86, 90, 94, 101, 101, 106, 107, 119, 131, 136, 139, 142, 147, 160, 187, 222, 269], "ζ = 3/8*": [34, 52, 53, 58, 70, 74, 76, 82, 83, 94, 99, 100, 109, 110, 117, 128, 139, 140, 145, 146, 165, 181, 223, 269], "ζ = 1/2": [43, 45, 58, 67, 67, 72, 73, 78, 82, 94, 99, 100, 112, 115, 115, 122, 141, 141, 144, 146, 172, 176, 224, 268]}}, "density_of_states": {"bin_width_cm-1": 20, "percent_of_modes": [0, 3, 9, 16, 18, 16, 13, 9, 4, 3, 3, 1, 0, 4]}, "mean_frequency_cm-1": 115, "mean_frequency_by_element_cm-1": {"K": 108, "Cu": 127, "Ag": 91, "As": 134}, "debye_temperature_of_the_mean_frequency_K": 220, "widest_gap_cm-1": 41, "branch_groups": [{"branches": 22, "range_cm-1": [0, 196], "kinetic_energy_percent": {"K": 54, "As": 23, "Ag": 12, "Cu": 11}}, {"branches": 1, "range_cm-1": [209, 224], "kinetic_energy_percent": {"As": 50, "Ag": 44}}, {"branches": 1, "range_cm-1": [265, 278], "kinetic_energy_percent": {"Cu": 62, "As": 35}}], "zero_point_energy_meV_per_atom": 21.4, "vibrational_free_energy_meV_per_atom": {"50 K": 20, "100 K": 14, "200 K": -14, "298 K": -53, "600 K": -216, "1000 K": -493}, "vibrational_entropy_J_per_K_mol_atoms": {"50 K": 6.9, "100 K": 18.1, "200 K": 33.2, "298 K": 42.8, "600 K": 59.9, "1000 K": 72.6}, "isochoric_heat_capacity_J_per_K_mol_atoms": {"50 K": 12.0, "100 K": 19.7, "200 K": 23.3, "298 K": 24.2, "600 K": 24.8, "1000 K": 24.9}, "isochoric_specific_heat_at_298_K_J_per_g_K": 0.405, "mean_on_site_force_constant_N_per_m": {"K": 29, "Cu": 82, "Ag": 75, "As": 98}, "rms_displacement_along_one_axis_at_298_K_Å": null, "rms_displacement_along_one_axis_at_0_K_Å": null, "rms_displacement_by_axis_at_298_K_Å": null}, "ground_state": {"method": "r²SCAN+rVV10", "program": "dft", "energy_above_hull_meV_per_atom": 1, "magnetic_order": "none"}, "notes_on_the_results": {"notes": ["No mode is imaginary at the wavevectors that were calculated. Between them the interpolation dips to 8i cm⁻¹ in a few modes, which is probably its own error. Calculated directly at q = (1/4, 0, 0), where it gave 7i, the lowest mode is 13 cm⁻¹.", "The zone's boundary is listed only where a wave doubles the cell. The softest mode there has 37% of its kinetic energy on As, 32% on Ag, 16% on Cu and 14% on K.", "The displacements are unsettled and may be far off, and the sums at 50 to 200 K are less sure than the rest, since they rest on the longest waves, which the interpolation makes too soft.", "The dispersion's lines are in the reciprocal axes of the conventional cell, and run from Γ up to the wave that doubles the primitive cell. A point with * is interpolated, which is least sure for the lowest branches, and can make a real mode imaginary. At ζ = 0 the longitudinal modes have their shift for that direction. Here the interpolation may well make the lowest modes too soft."]}, "run_times": {"this_property": ["r²SCAN+rVV10 single point, 2 runs (8 atoms): 30 s (128 k-points) and 35 s (144 k-points) on 4 vCPUs (Intel Xeon).", "r²SCAN+rVV10 single point, 75 runs: from 7 s (8 atoms, 128 k-points) to 3.9 min (64 atoms, 18 k-points) on 16 vCPUs, summing to 42 min.", "r²SCAN DFPT permittivity and Born charges with their ground state (8 atoms, 75 k-points, further k-points of its own for the field's response): 62 s on 16 vCPUs (Intel Xeon).", "phonopy, phonon spectrum and thermal properties from given force constants (8 atoms): 2 s on 4 vCPUs (AMD EPYC).", "phonopy, phonon density of states from given force constants (8 atoms): 2 s on 4 vCPUs (AMD EPYC).", "phonopy, phonon dispersion from given force constants (8 atoms): 1 s on 4 vCPUs (AMD EPYC).", "Together these used 12 vCPU-hours."]}}